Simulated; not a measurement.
{"formula": "NbIBrCl2", "space_group": "Immm", "property": "spin–orbit splittings at the band edges", "method": {"name": "r²SCAN with spin–orbit coupling", "program": "dft", "known_error": "In our tests on 11 semiconductors with no atom heavier than tellurium, r²SCAN's split-off energies were typically 5% under the measured ones (in Carrier and Wei, arXiv:cond-mat/0403409), while its gaps are usually too narrow, and its spin splittings have had only one test against measurement (Sakano et al., arXiv:1205.3005)."}, "notes": ["The bands, and so the gap, were made self-consistent with spin–orbit coupling, with no atom moved.", "The crystal has an inversion, which with time reversal keeps every level twofold, so no band's spins are split.", "Coordinates of k are in the reciprocal axes of the conventional cell.", "The remaining notes are on the crystal's structure and ground state.", "The gap of a halide in r²SCAN+rVV10 is typically 25 to 35% too narrow, by our tests."], "values": {"r²SCAN_gap_without_the_coupling_eV": 1.22, "r²SCAN_gap_with_the_coupling_eV": 1.21, "valence_top_at": "near k = (0, 0.5, 0)", "conduction_bottom_at": "Γ", "valence_spin_splitting_meV": 0, "valence_spin_splitting_coefficient_α_eV_Å": 0, "conduction_spin_splitting_meV": 0, "conduction_spin_splitting_coefficient_α_eV_Å": 0}, "structure": {"cell": {"a": 7.266, "b": 8.121, "c": 9.734}, "sites": [["Nb", "4e", 0.2181, 0, 0], ["I", "4i", 0, 0, 0.231], ["Br", "4j", 0.5, 0, 0.1816], ["Cl", "8n", 0.2369, 0.2852, 0]], "relaxed_in": "r²SCAN+rVV10", "starting_structure": "a calculated one from the Open Quantum Materials Database"}, "ground_state": {"method": "r²SCAN+rVV10", "program": "dft", "energy_above_hull_meV_per_atom": 6, "magnetic_order": "none"}, "notes_on_the_results": {"notes": ["Without the coupling, neither edge is a threefold level that lies clear of the other bands, so no split-off energy is given."]}, "run_times": {"this_property": ["r²SCAN single point, 2 runs (10 atoms): 6 s (45 k-points) and 16 s (5×5×5 k-mesh) on 4 vCPUs (Intel Xeon).", "r²SCAN single point with band energies, 2 runs (10 atoms, 45 k-points): 14 s (bands at 55 k-points) and 14 s (bands at 21 k-points) on 4 vCPUs (Intel Xeon).", "r²SCAN+SOC single point with band energies (10 atoms, 45 k-points, with a search for the band edges over many further k-points): 13 s on 16 vCPUs (Intel Xeon).", "Together these used 6.8 vCPU-minutes."]}}